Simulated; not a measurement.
{"series": "Reduction of Ti(IV) with n × fluoride, at a net charge of −1, to Ti(III), with a proton for each electron", "what_changes": "the number of ligands, n", "about": "These values are gathered from the members' own records, and the series may have further members that aren't given here. A pair of members is compared in the methods that have both. The methods disagree on it if two put it in opposite orders, each by more than any stated margin, and it's otherwise too close to tell if one is within that margin. Signs are counted likewise. A percentage is null where the mean size is within the margin. Agreement between methods doesn't show that they're right.", "quantities": [{"quantity": "standard potential against the hydrogen electrode, in V, with 12 outer waters", "methods_and_checks": ["Single points in def2-TZVPD and SMD water, with any CCSD(T) in a local approximation (DLPNO) and near its basis limit, on B3LYP-D4's structures and vibrations of the lowest forms that a learned potential proposed, at 25 °C. Any CCSD(T) has ωB97M-V's outer waters. All methods share their arrangements, which scatter by about 6 kJ/mol a solute, so small differences between members may be chance. Against 76 potentials that were measured, or follow from measured constants, ωB97M-V's values with 12 outer waters were 0.20 V off on average (34% of their mean size), with a mean error of +0.12. The other methods' average misses were: PBE0-D3(BJ) 0.19, r²SCAN-D4 0.31, CCSD(T) 0.08 (on 12). Between like-charged cases that differ only in the ion or the ligand, the 104 changes were off by 35% of their measured mean size, and 96% of the 83 of 0.2 V or more had the right sign. Within one oxidation state, the 46 changes were off by 14% of their measured mean size, and 100% of the 35 of 0.2 V or more had the right sign. The check of ωB97M-V, whose marks were 0.3 V, 50% and 85%, was passed."], "members": [{"member": "n = 1", "note": "[TiF(OH)₄(H₂O)]⁻ + H⁺ + e⁻ ⇌ [TiF(OH)₃(H₂O)₂]⁻.", "ωB97M-V": -0.31, "PBE0-D3(BJ)": -0.43, "r²SCAN-D4": -0.98}, {"member": "n = 2", "note": "[TiF₂(OH)₃(H₂O)]⁻ + H⁺ + e⁻ ⇌ [TiF₂(OH)₂(H₂O)₂]⁻.", "ωB97M-V": -0.04, "PBE0-D3(BJ)": -0.19, "r²SCAN-D4": -0.74}, {"member": "n = 3", "note": "[TiF₃(OH)₂]⁻ + H₂O + H⁺ + e⁻ ⇌ [TiF₃(OH)(H₂O)₂]⁻.", "ωB97M-V": 0.18, "PBE0-D3(BJ)": -0.08, "r²SCAN-D4": -0.56}], "agreement": {"margin": 0.05, "all methods": {"on_each_member's_sign": {"agree": 1, "disagree": 1, "too_close_to_tell": 1}, "on_each_pair's_order": {"agree": 3, "disagree": 0}}, "PBE0-D3(BJ) against ωB97M-V": {"on_each_member's_sign": {"agree": 1, "disagree": 1, "too_close_to_tell": 1}, "on_each_pair's_order": {"agree": 3, "disagree": 0}, "mean_difference": -0.177, "mean_absolute_difference_as_percent_of_the_mean_size": 100.0, "mean_absolute_difference_in_changes_between_members_as_percent_of_their_mean_size": 28.6}, "r²SCAN-D4 against ωB97M-V": {"on_each_member's_sign": {"agree": 1, "disagree": 1, "too_close_to_tell": 1}, "on_each_pair's_order": {"agree": 3, "disagree": 0}, "mean_difference": -0.703, "mean_absolute_difference_as_percent_of_the_mean_size": 398.1, "mean_absolute_difference_in_changes_between_members_as_percent_of_their_mean_size": 14.3}}}, {"quantity": "standard potential against the hydrogen electrode, in V, with no outer waters", "methods_and_checks": ["Single points in def2-TZVPD and SMD water, with any CCSD(T) in a local approximation (DLPNO) and near its basis limit, on B3LYP-D4's structures and vibrations of the lowest forms that a learned potential proposed, at 25 °C. Each species' form was chosen by ωB97M-V, allowing for outer waters, and so needn't be its lowest without them, or in another method. Against 76 potentials that were measured, or follow from measured constants, ωB97M-V's values with no outer waters were 0.47 V off on average (83% of their mean size), with a mean error of +0.43. The other methods' average misses were: PBE0-D3(BJ) 0.36, r²SCAN-D4 0.27, LC-ωPBE-D3(BJ) 0.44, CCSD(T) 0.29 (on 12). Between like-charged cases that differ only in the ion or the ligand, the 104 changes were off by 29% of their measured mean size, and 99% of the 83 of 0.2 V or more had the right sign. Within one oxidation state, the 46 changes were off by 18% of their measured mean size, and 100% of the 35 of 0.2 V or more had the right sign. The check of ωB97M-V, whose marks were 0.3 V, 50% and 85%, was missed."], "members": [{"member": "n = 1", "note": "[TiF(OH)₄]⁻ + H₂O + H⁺ + e⁻ ⇌ [TiF(OH)₃(H₂O)₂]⁻.", "ωB97M-V": -0.55, "PBE0-D3(BJ)": -0.77, "r²SCAN-D4": -1.21, "LC-ωPBE-D3(BJ)": -0.51}, {"member": "n = 2", "note": "[TiF₂(OH)₃(H₂O)]⁻ + H⁺ + e⁻ ⇌ [TiF₂(OH)₂(H₂O)₂]⁻.", "ωB97M-V": -0.37, "PBE0-D3(BJ)": -0.53, "r²SCAN-D4": -1.05, "LC-ωPBE-D3(BJ)": -0.28}, {"member": "n = 3", "note": "[TiF₃(OH)₂]⁻ + H₂O + H⁺ + e⁻ ⇌ [TiF₃(OH)(H₂O)₂]⁻.", "ωB97M-V": -0.38, "PBE0-D3(BJ)": -0.61, "r²SCAN-D4": -1.07, "LC-ωPBE-D3(BJ)": -0.35}], "agreement": {"margin": 0.05, "all methods": {"on_each_member's_sign": {"agree": 3, "disagree": 0}, "on_each_pair's_order": {"agree": 2, "disagree": 0, "too_close_to_tell": 1}}, "PBE0-D3(BJ) against ωB97M-V": {"on_each_member's_sign": {"agree": 3, "disagree": 0}, "on_each_pair's_order": {"agree": 2, "disagree": 0, "too_close_to_tell": 1}, "mean_difference": -0.203, "mean_absolute_difference_as_percent_of_the_mean_size": 46.9, "mean_absolute_difference_in_changes_between_members_as_percent_of_their_mean_size": 38.9}, "r²SCAN-D4 against ωB97M-V": {"on_each_member's_sign": {"agree": 3, "disagree": 0}, "on_each_pair's_order": {"agree": 2, "disagree": 0, "too_close_to_tell": 1}, "mean_difference": -0.677, "mean_absolute_difference_as_percent_of_the_mean_size": 156.2, "mean_absolute_difference_in_changes_between_members_as_percent_of_their_mean_size": 16.7}, "LC-ωPBE-D3(BJ) against ωB97M-V": {"on_each_member's_sign": {"agree": 3, "disagree": 0}, "on_each_pair's_order": {"agree": 2, "disagree": 0, "too_close_to_tell": 1}, "mean_difference": 0.0533, "mean_absolute_difference_as_percent_of_the_mean_size": 12.3, "mean_absolute_difference_in_changes_between_members_as_percent_of_their_mean_size": 33.3}}}]}